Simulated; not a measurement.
{"material": "amorphous SiO₂/largely crystalline HfO₂ with an oxide layer of 75% Gd and 25% Be", "family": "dipole layers between amorphous silica and largely crystalline hafnia", "design": {"dopant": "Be", "codopant": "Gd", "share": 75}, "added_cations_1e14_per_cm2": {"Be": 1.81, "Gd": 5.44}, "method": "Learned potentials made this structure. NEP89 quenched the two films, and PET-MAD relaxed them, and then, with every mass set to 25 u, melted the middle of the stack at 5000 K, held it at 3200 K for 4.5 ps, cooled it to 1400 K in 9 ps and then to 100 K, and relaxed it. r²SCAN in VASP at 420 eV (PAW, Γ point, dipole correction) then relaxed it for up to 12 steps, towards 0.12 eV/Å. Atoms tagged 0 stayed where the potentials put them, and those tagged 2 moved as one body. A threshold shift is the vacuum step of a blank, which is the same stack with a layer of HfO₂, less this stack's. The learned potential is poor for open 4f shells, so it melted Y in place of Gd, and only the DFT relaxation tells the two apart. There Gd is trivalent, with its 4f electrons held in the core, so their levels are left out of the gap. Our DFT code has no PAW file of Eu, Gd or Yb with 4f in the core, so VASP calculated these cells. The undoped ones are our DFT code's.", "check_against_measurements": "This method missed its check: for six elements, differences between mean shifts were 0.32 V off, where 0.25 was allowed and predicting no change gives 0.44. That supports a large change's direction, and not its size. The other quantities are unchecked. No measured shift was compared for Be. Measured with Gd alone, in other stacks: about −0.35 V from a cap of unknown dose, though +0.11 V without the gate's silicon overlayer (Caraveo-Frescas et al., Applied Physics Letters, 2012).", "limits": "There is no silicon channel, gate metal or fixed charge, and the layer was put at the interface by hand. The potentials have no explicit long-range electrostatics. PET-MAD's energies favour large dipoles more than r²SCAN's do, so it probably exaggerates differences between layers. The slab's free faces can set its gap. The melt's height is fixed by an assumed volume for each oxide, which the added thickness mostly repeats.", "note": "This is one small glass. Its step scatters from glass to glass by 0.6 to 1.2 V, depending on the layer, so only the mean of many is a prediction. A state's shares are of its weight inside VASP's PAW spheres, and another division would give other shares.", "zero_of_the_shifts": "The blank only adds HfO₂ to HfO₂, which should shift nothing, yet its vacuum step lies 0.26 ± 0.05 V from that of the stack with no layer, for an unknown cause. So the zero of these shifts is unsure by about that much, and those from the blank were mostly more negative than the measured ones.", "threshold_shift_of_all_cells_V": {"mean": -0.339, "standard_error": 0.062, "cells": 125, "mean_from_the_stack_with_no_layer": -0.072}, "r2SCAN": {"vacuum_step_hafnia_less_silica_eV": -1.502, "slab_gap_eV": 4.255, "highest_filled_state_shares": {"O": 0.98, "Si": 0.01, "Hf": 0.0, "Gd": 0.01, "Be": 0.0}, "lowest_empty_state_shares": {"O": 0.15, "Si": 0.0, "Hf": 0.85, "Gd": 0.0, "Be": 0.0}, "threshold_shift_V": -0.083, "largest_force_left_eV_per_angstrom": 0.119, "dopants": {"Be": {"effective_coordination_number": 2.82, "oxygen_bond_angstrom": 1.546, "share_of_its_oxygens_on_Si": 0.67, "share_of_its_oxygens_on_Hf": 0.33}, "Gd": {"effective_coordination_number": 4.7, "oxygen_bond_angstrom": 2.24, "share_of_its_oxygens_on_Si": 0.5, "share_of_its_oxygens_on_Hf": 0.5}}, "Si_O_Si_bridges": 41, "oxygens_on_one_Si": 14, "O_O_bonds": 0}, "structure_from_the_learned_potentials": {"cell_angstrom": [10.5, 10.5, 29.0], "elements": "O O Si O O O O Si O O O Si O O O Si O Si Si O O O O O O O Si O Si Si O O O Si O O Si O Si O Si O O O O Si O O Si O Si O O O O Si O O Si O O Si Si O O Si Si O Si Si O O O Hf O Hf O Hf Hf Hf Hf Hf O O O O O Hf O O O O O O O Hf O Hf O Hf O Hf O O Hf O Hf O Hf O O O Hf O O O O Hf O O O O O Hf O Hf Hf O O O Hf O Hf O O O O Hf O Hf O O O O O O O O Gd Gd O Gd Gd Gd O O Gd O Be O O Be O", "tags": "0111011001111001111101001101100101010000011001100000110001111011000011011112221212222212111212112221222111221211112221221212112112111111222221211111111111111111111", "positions_angstrom": [[8.967, 6.445, 8.322], [1.279, 8.636, 15.391], [2.678, 2.639, 11.541], [5.072, 6.804, 9.822], [9.405, 0.626, 8.208], [7.438, 7.344, 16.327], [9.186, 5.001, 10.439], [9.169, 3.607, 6.453], [5.308, 5.463, 5.494], [6.26, 3.595, 13.78], [0.374, 4.689, 12.396], [7.59, 7.591, 14.705], [1.449, 9.075, 12.133], [7.286, 8.563, 8.086], [1.901, 3.538, 7.735], [1.275, 10.176, 15.963], [8.48, 0.26, 10.713], [2.048, 4.335, 9.122], [9.622, 10.39, 9.627], [2.803, 9.67, 9.932], [4.008, 9.13, 7.575], [3.606, 4.761, 9.304], [6.119, 5.39, 7.927], [0.86, 5.498, 8.995], [5.181, 0.228, 11.586], [7.477, 1.34, 12.956], [3.455, 10.267, 8.57], [8.466, 4.7, 13.06], [1.773, 10.222, 11.074], [6.698, 5.622, 6.375], [3.082, 10.198, 5.413], [0.517, 0.315, 10.252], [2.336, 0.606, 7.746], [7.924, 1.61, 11.402], [7.866, 4.524, 6.028], [2.303, 1.083, 11.855], [9.377, 0.523, 6.581], [7.292, 7.122, 6.019], [1.704, 3.716, 6.132], [3.676, 7.601, 5.279], [1.979, 0.696, 6.152], [10.376, 0.422, 15.607], [5.568, 7.934, 12.132], [3.804, 6.419, 7.459], [4.608, 0.813, 9.093], [6.875, 4.977, 13.138], [6.662, 2.084, 10.489], [8.884, 2.026, 6.129], [8.414, 7.812, 8.996], [9.402, 3.874, 8.038], [4.685, 5.792, 8.65], [0.396, 0.261, 6.004], [1.765, 3.35, 10.392], [2.577, 3.43, 12.996], [2.661, 4.949, 5.569], [9.754, 5.168, 8.943], [0.123, 4.007, 5.771], [9.137, 2.684, 11.513], [6.73, 2.031, 14.222], [6.324, 5.459, 11.715], [7.583, 7.425, 10.365], [7.172, 8.71, 6.452], [9.473, 4.241, 11.83], [4.21, 2.626, 11.039], [8.358, 9.813, 6.083], [4.127, 9.036, 5.958], [3.829, 6.07, 5.876], [2.122, 2.226, 5.576], [6.15, 6.974, 11.019], [5.164, 1.4, 10.522], [5.762, 9.239, 5.786], [9.631, 8.783, 9.383], [7.344, 4.33, 16.171], [7.331, 2.868, 17.529], [2.129, 2.06, 17.848], [3.836, 9.403, 22.186], [0.335, 5.522, 23.666], [2.083, 1.567, 23.289], [4.068, 8.151, 18.333], [7.332, 4.159, 22.196], [5.534, 5.558, 19.704], [2.084, 6.819, 23.294], [9.074, 5.569, 21.714], [7.336, 7.967, 23.721], [9.072, 0.318, 21.703], [0.334, 7.965, 23.717], [3.684, 9.639, 19.814], [0.334, 4.156, 22.191], [7.285, 9.653, 19.954], [9.058, 9.656, 17.934], [9.208, 1.834, 17.554], [5.587, 8.289, 21.905], [5.645, 4.348, 18.126], [2.083, 5.568, 21.711], [2.106, 7.474, 18.271], [0.141, 8.23, 18.4], [7.332, 2.714, 23.719], [7.334, 9.405, 22.186], [9.08, 3.043, 21.902], [9.193, 5.564, 19.663], [9.083, 8.289, 21.902], [0.333, 9.404, 22.188], [7.328, 0.272, 23.66], [0.455, 4.013, 16.185], [7.341, 8.544, 18.083], [0.337, 6.894, 19.943], [9.08, 1.568, 23.288], [5.582, 3.042, 21.905], [2.008, 0.556, 19.408], [5.585, 5.571, 21.712], [0.322, 9.655, 20.014], [5.559, 9.618, 17.943], [0.418, 3.248, 18.074], [5.473, 1.887, 17.725], [3.835, 0.269, 23.659], [2.086, 3.039, 21.9], [0.334, 2.712, 23.712], [9.087, 0.552, 19.47], [5.581, 0.319, 21.701], [3.834, 7.964, 23.716], [5.902, 7.066, 18.433], [2.084, 8.289, 21.902], [3.904, 6.869, 19.896], [5.586, 6.818, 23.299], [1.435, 9.95, 17.655], [3.84, 3.171, 18.234], [5.582, 1.565, 23.289], [7.01, 9.003, 14.333], [3.818, 1.647, 19.674], [0.326, 0.272, 23.659], [5.567, 0.574, 19.418], [8.614, 7.308, 18.946], [2.083, 5.906, 19.696], [9.1, 7.179, 14.302], [3.857, 4.333, 20.035], [0.284, 1.683, 19.594], [7.331, 5.522, 23.676], [9.083, 6.819, 23.298], [3.831, 2.711, 23.718], [3.834, 4.156, 22.193], [2.081, 0.316, 21.706], [0.403, 4.358, 19.98], [3.834, 5.521, 23.668], [3.883, 3.974, 16.173], [9.028, 4.308, 18.095], [1.766, 5.945, 14.141], [7.37, 1.694, 19.41], [7.355, 4.748, 20.143], [2.026, 6.059, 16.321], [3.392, 2.327, 14.844], [2.545, 0.478, 15.363], [9.261, 5.316, 15.905], [5.249, 9.636, 13.302], [5.573, 5.606, 16.272], [7.715, 1.815, 15.553], [2.163, 4.66, 18.122], [0.634, 7.749, 13.582], [6.637, 6.215, 14.226], [9.191, 1.191, 16.098], [10.46, 6.72, 17.027], [4.008, 7.12, 16.539], [1.611, 4.705, 13.231], [5.297, 1.306, 14.443]]}, "structure_after_r2SCAN": {"cell_angstrom": [10.5, 10.5, 29.0], "elements": "O O Si O O O O Si O O O Si O O O Si O Si Si O O O O O O O Si O Si Si O O O Si O O Si O Si O Si O O O O Si O O Si O Si O O O O Si O O Si O O Si Si O O Si Si O Si Si O O O Hf O Hf O Hf Hf Hf Hf Hf O O O O O Hf O O O O O O O Hf O Hf O Hf O Hf O O Hf O Hf O Hf O O O Hf O O O O Hf O O O O O Hf O Hf Hf O O O Hf O Hf O O O O Hf O Hf O O O O O O O O Gd Gd O Gd Gd Gd O O Gd O Be O O Be O", "tags": "0111011001111001111101001101100101010000011001100000110001111011000011011112221212222212111212112221222111221211112221221212112112111111222221211111111111111111111", "positions_angstrom": [[8.967, 6.445, 8.322], [1.349, 8.518, 15.308], [2.757, 2.646, 11.481], [5.083, 6.816, 9.8], [9.405, 0.626, 8.208], [7.519, 7.316, 16.187], [9.221, 5.016, 10.453], [9.169, 3.607, 6.453], [5.308, 5.463, 5.494], [6.254, 3.549, 13.745], [0.39, 4.577, 12.422], [7.64, 7.554, 14.568], [1.573, 9.115, 12.152], [7.286, 8.563, 8.086], [1.901, 3.538, 7.735], [1.392, 10.074, 15.83], [8.517, 0.182, 10.699], [2.052, 4.342, 9.111], [9.662, 10.363, 9.603], [2.825, 9.644, 9.919], [4.008, 9.13, 7.575], [3.604, 4.771, 9.303], [6.119, 5.39, 7.927], [0.86, 5.498, 8.995], [5.225, 0.224, 11.599], [7.576, 1.378, 12.892], [3.455, 10.267, 8.57], [8.478, 4.55, 13.009], [1.828, 10.238, 11.06], [6.698, 5.622, 6.375], [3.082, 10.198, 5.413], [0.551, 0.289, 10.243], [2.336, 0.606, 7.746], [7.982, 1.565, 11.331], [7.866, 4.524, 6.028], [2.369, 1.102, 11.81], [9.377, 0.523, 6.581], [7.292, 7.122, 6.019], [1.704, 3.716, 6.132], [3.676, 7.601, 5.279], [1.979, 0.696, 6.152], [10.506, 0.349, 15.477], [5.52, 7.85, 12.128], [3.804, 6.419, 7.459], [4.608, 0.813, 9.093], [6.897, 4.899, 13.058], [6.721, 2.031, 10.419], [8.884, 2.026, 6.129], [8.414, 7.812, 8.996], [9.402, 3.874, 8.038], [4.685, 5.792, 8.65], [0.396, 0.261, 6.004], [1.794, 3.338, 10.368], [2.672, 3.436, 12.926], [2.661, 4.949, 5.569], [9.754, 5.168, 8.943], [0.123, 4.007, 5.771], [9.212, 2.626, 11.36], [6.792, 1.983, 14.164], [6.364, 5.408, 11.638], [7.596, 7.44, 10.378], [7.172, 8.71, 6.452], [9.514, 4.159, 11.785], [4.288, 2.632, 10.99], [8.358, 9.813, 6.083], [4.127, 9.036, 5.958], [3.829, 6.07, 5.876], [2.122, 2.226, 5.576], [6.158, 6.947, 11.0], [5.216, 1.374, 10.503], [5.762, 9.239, 5.786], [9.665, 8.762, 9.332], [7.48, 4.231, 16.072], [7.46, 2.771, 17.423], [2.263, 1.951, 17.704], [3.948, 9.288, 22.012], [0.446, 5.407, 23.492], [2.195, 1.451, 23.116], [4.186, 8.052, 18.222], [7.443, 4.044, 22.022], [5.647, 5.442, 19.548], [2.196, 6.704, 23.12], [9.186, 5.454, 21.541], [7.448, 7.852, 23.547], [9.184, 0.203, 21.529], [0.446, 7.85, 23.543], [3.797, 9.52, 19.692], [0.445, 4.041, 22.018], [7.407, 9.536, 19.806], [9.171, 9.539, 17.785], [9.323, 1.712, 17.438], [5.698, 8.174, 21.732], [5.758, 4.229, 17.995], [2.194, 5.453, 21.537], [2.214, 7.389, 18.153], [0.244, 8.1, 18.236], [7.443, 2.599, 23.545], [7.445, 9.29, 22.013], [9.192, 2.928, 21.729], [9.302, 5.445, 19.494], [9.195, 8.174, 21.728], [0.444, 9.289, 22.014], [7.44, 0.157, 23.487], [0.6, 3.84, 16.035], [7.455, 8.438, 17.95], [0.429, 6.769, 19.769], [9.191, 1.453, 23.115], [5.694, 2.927, 21.731], [2.126, 0.442, 19.253], [5.697, 5.456, 21.539], [0.427, 9.532, 19.851], [5.67, 9.514, 17.82], [0.548, 3.135, 17.939], [5.593, 1.796, 17.606], [3.947, 0.154, 23.486], [2.197, 2.924, 21.726], [0.446, 2.597, 23.538], [9.218, 0.428, 19.312], [5.693, 0.204, 21.527], [3.946, 7.848, 23.543], [6.025, 6.967, 18.312], [2.196, 8.174, 21.728], [4.013, 6.727, 19.728], [5.697, 6.703, 23.125], [1.554, 9.862, 17.515], [3.96, 3.063, 18.12], [5.693, 1.45, 23.116], [7.006, 8.945, 14.189], [3.934, 1.522, 19.523], [0.437, 0.156, 23.485], [5.689, 0.471, 19.264], [8.726, 7.178, 18.764], [2.18, 5.81, 19.548], [9.14, 7.135, 14.136], [3.98, 4.212, 19.887], [0.413, 1.563, 19.434], [7.442, 5.407, 23.503], [9.194, 6.704, 23.124], [3.942, 2.596, 23.545], [3.946, 4.04, 22.019], [2.192, 0.201, 21.533], [0.507, 4.247, 19.84], [3.945, 5.406, 23.494], [3.962, 3.931, 16.092], [9.181, 4.183, 17.94], [1.88, 5.906, 14.001], [7.494, 1.564, 19.266], [7.47, 4.623, 19.972], [2.17, 5.976, 16.183], [3.448, 2.268, 14.759], [2.687, 0.312, 15.195], [9.404, 5.171, 15.651], [5.12, 9.56, 13.313], [5.688, 5.531, 16.146], [7.806, 1.74, 15.471], [2.254, 4.544, 18.01], [0.69, 7.682, 13.45], [6.716, 6.156, 14.122], [9.309, 1.098, 15.982], [10.568, 6.587, 16.877], [4.129, 7.105, 16.42], [1.688, 4.656, 13.147], [5.376, 1.236, 14.393]]}, "run_times": ["melt and quench of 2 cells with the learned potential PET-MAD, 64 runs (163 atoms): 2,070 to 7,181 s each on 4 vCPUs (AMD EPYC, Intel Xeon).", "r²SCAN relaxation in VASP, 127 runs (163 atoms): 736 to 7,932 s each on 16 vCPUs (AMD EPYC, Intel Xeon).", "HSE06 single point in VASP, 4 runs (163 atoms): 1,262 to 3,246 s each on 16 vCPUs (AMD EPYC)."]}